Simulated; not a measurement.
{"formula": "NbFe2Ni9", "space_group": "P4/mmm", "property": "electric field gradients and quadrupole couplings", "method": {"name": "r²SCAN", "program": "our DFT code", "known_error": "In our tests on 74 crystals, none a known magnet or with a U, 83 quadrupole couplings lay typically 10% from the measured ones, but small ones can be far off, and in four salts with nearly degenerate d orbitals Fe's Mössbauer splittings were mostly 1.6 to 3 times too large."}, "notes": ["The gradients are for atoms at rest. Vzz is the tensor's principal value of largest size. A coupling is the size of eQVzz/h, for the isotope's tabulated quadrupole moment Q (Stone, IAEA, INDC(NDS)-0833, 2021). A site's number counts its element's sites in the structure's order.", "The gradient at Ni1, Ni2, Ni3 and Ni4 is less sure than the known error says. In our repeats of gradients over 0.3 × 10²¹ V/m² that passed our other checks, our DFT code's and VASP's sizes differed by over a quarter at 17 of 48 sites of Ni and 12 of 44 of Ir, against 4% of all others.", "The gradients are those of the magnetic state, whose order, uneven filling of the orbitals or slight distortion can give a site a gradient or an asymmetry that the structure's symmetry forbids. Where it makes a site's atoms differ, the largest is given. An NQR line leaves out the hyperfine field of that order, which would split it.", "The remaining notes are on the crystal's structure and ground state.", "r²SCAN puts the magnetic metals Cr, Fe and Co too low in energy beside many of their compounds, so one that has been made can seem unstable, most of all where that element is among its competing phases.", "r²SCAN can give a metal moments that are too large, or that the real one lacks, and can choose the wrong order."], "caution": "Some of these results are doubtful; see the notes after them.", "values": {"sites": {"Nb": {"Vzz_1e21_V_per_m2": 0.89, "asymmetry": 0.0, "Vzz_axis": "along c", "isotope": "93Nb", "quadrupole_coupling_size_MHz": 6.92, "highest_NQR_line_MHz": 1.15}, "Fe": {"Vzz_1e21_V_per_m2": -0.31, "asymmetry": 0.0}, "Ni1": {"Vzz_1e21_V_per_m2": -3.87, "asymmetry": 0.0, "isotope": "61Ni", "quadrupole_coupling_size_MHz": 15.1, "highest_NQR_line_MHz": 7.57}, "Ni2": {"Vzz_1e21_V_per_m2": -0.67, "asymmetry": 0.27, "isotope": "61Ni", "quadrupole_coupling_size_MHz": 2.61, "highest_NQR_line_MHz": 1.32}, "Ni3": {"Vzz_1e21_V_per_m2": -0.11, "asymmetry": 0.0, "isotope": "61Ni", "quadrupole_coupling_size_MHz": 0.429, "highest_NQR_line_MHz": 0.214}, "Ni4": {"Vzz_1e21_V_per_m2": -1.53, "asymmetry": 0.4, "isotope": "61Ni", "quadrupole_coupling_size_MHz": 6.01, "highest_NQR_line_MHz": 3.09}}}, "structure": {"cell": {"a": 3.565, "c": 10.636}, "sites": [["Nb", "1a", 0, 0, 0], ["Fe", "2g", 0, 0, 0.3397], ["Ni", "1c", 0.5, 0.5, 0], ["Ni", "2e", 0, 0.5, 0.5], ["Ni", "2h", 0.5, 0.5, 0.3365], ["Ni", "4i", 0, 0.5, 0.1733]], "relaxed_in": "r²SCAN", "starting_structure": "a calculated one from the Alexandria database"}, "ground_state": {"method": "r²SCAN", "program": "our DFT code", "energy_above_hull_meV_per_atom": 29, "magnetic_order": "antiferromagnetic", "kind_of_order_is_decided_in_this_method": false}, "notes_on_the_results": {"notes": ["By Löwdin's projections, Nb's d orbitals hold 4.50 electrons, and dxy + dx²−y² − (dxz + dyz)/2 − dz² is +0.01, with z along the axis of Vzz. These counts move charge from anions to cations, so they compare only between sites with like neighbours, and to about 0.03 electron. A positive imbalance makes Vzz more positive, but uneven p orbitals, which aren't counted, often outweigh it.", "At Fe, Ni1, Ni2, Ni3 and Ni4, a coarser mesh of k-points may change the gradient by up to a quarter, or by 0.04 × 10²¹ V/m² where it is small.", "The remaining notes are on the crystal's structure and ground state.", "The magnetic order is undecided, since the lowest states are too close to rank with confidence."]}, "run_times": {"this_property": ["Our DFT code, r²SCAN single point with electric field gradients, 2 runs (24 atoms, spin-polarised): 57 s (392 k-points) and 89 s (676 k-points) on 16 vCPUs (AMD EPYC).", "Our DFT code, r²SCAN single point (24 atoms, 392 k-points, spin-polarised): 86 s on 16 vCPUs (AMD EPYC).", "Together these used 62 vCPU-minutes."]}}